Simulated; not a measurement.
{"formula": "YIr3B2", "space_group": "P6/mmm", "property": "optical response and colour of a metal", "method": {"name": "r²SCAN", "program": "dft", "known_error": "In our tests on 21 metals, its reflectance near 633 nm missed the measured one by 4 percentage points in the median, but by 19 to 28 in copper, TiN and AuAl₂, and in an earlier test by 38 in VN."}, "notes": ["The spectrum is that of independent particles, without local fields or spin–orbit coupling. The free electrons' damping isn't calculated, but taken as 0.1 eV. The transitions between bands are smeared by 0.1 eV, and their lifetimes, which would smooth peaks and dips, are left out.", "A reflectance is a flat surface's at normal incidence, and the colour is that of its mirror reflection in daylight. They and ε are means over polarisations. The film is free-standing and has that mean ε, and the sunlight is AM1.5G. The sphere is far smaller than the wavelength, and a value for a range is a mean over photon energy. The dip is the lowest clear local minimum from 390 to 750 nm, and its place is only rough.", "The lowest plasmon is taken as the first energy at which ε₁ rises through zero with an ε₂ under 2, or under 5 if that zero is sharp. The strongest peak of energy loss can lie far higher. Over 8 eV ε₁ often grazes zero, so the plasmon can be many eV wide, and another zero could have counted. Its energy hasn't been tested against measurement."], "values": {"unscreened_plasma_energy_of_free_electrons_eV": 4.4, "least_unscreened_plasma_energy_over_polarisations_eV": 3.33, "polarisation_of_plasmon_and_onset": "along c", "lowest_plasmon_eV": 10.52, "interband_onset_eV": null, "reflectance_percent": {"450 nm": 46, "550 nm": 57, "633 nm": 55, "650 nm": 53}, "permittivity_at_633_nm": {"ε1": 9.5, "ε2": 18}, "dip_in_reflectance": {"wavelength_nm": 690, "reflectance_percent": 51}, "interband_ε2": {"0.5 eV": 55, "0.75 eV": 39, "1 eV": 24, "1.25 eV": 21, "1.5 eV": 19, "2 eV": 19, "3 eV": 18, "5 eV": 11}, "colour_CIELAB": {"L*": 80, "a*": -2, "b*": 10, "C*": 10}, "sunlight_absorbed_by_an_opaque_piece_percent": 44, "daylight_through_a_10_nm_film_percent": 22, "width_of_hyperbolic_range_eV": 0.0, "absorption_of_a_small_sphere_in_water_um2_per_um3": {"400 to 700 nm": 15, "700 to 1350 nm": 4.7}, "mean_interband_ε2_from_800_to_2500_nm": 31}, "structure": {"cell": {"a": 5.444, "c": 3.125}, "sites": [["Y", "1a", 0, 0, 0], ["Ir", "3g", 0.5, 0, 0.5], ["B", "2c", "1/3", "2/3", 0]], "relaxed_in": "r²SCAN", "starting_structure": "a measured one from the Crystallography Open Database"}, "ground_state": {"method": "r²SCAN", "program": "dft", "energy_above_hull_meV_per_atom": 13, "magnetic_order": "none"}, "notes_on_the_results": {"notes": ["The free electrons' plasma energy is 4.40 eV (3.3 across c and 6.0 along c). The plasmon is given for light polarised along c, where the crystal conducts best. That polarisation's ε₁ first rises through zero at 2.84 eV, but with an ε₂ of 6.2 that is too damped to count as a plasmon. The lowest zero that is sharp, or has little loss, is the plasmon at 10.52 eV.", "Up to 8 eV, the mean ε₂ of the transitions between bands has local peaks of 24 at 2.1 eV and 11 at 5.0 eV. For light polarised along c, the ε₂ of the transitions between bands is already over 1 at 0.3 eV, the lowest energy that is looked at, so no onset is given. A clear window, in which it stays under 1 just above the plasmon, is looked for only where the plasmon lies under 5 eV.", "At 633 nm, by axis, ε is 20 + 19i across c and −12 + 16i along c. Depending on the polarisation, it reflects 49% across c and 67% along c, a contrast of 18 points.", "Between 0.5 and 5 eV, a small sphere of it in water absorbs with its most prominent peak at 2.72 eV, where its cross-section for each volume is 22 μm² per μm³ and ε is −1.7 + 6.7i for the polarisation that absorbs most. By 5 eV that cross-section has risen further, to 44. The sphere's plasmon needs ε₁ near −3.5 and a small ε₂.", "From 0.51 eV to 2.83 eV, ε₁ is negative for one polarisation and positive for another, and that is the widest of several such stretches. But to count as hyperbolic it has to be larger in size than ε₂ in both, and no such range is 0.05 eV wide. Within that stretch it comes nearest at 2.04 eV, where ε is 20 + 25i across c and −11 + 14i along c.", "The remaining notes are on the crystal's structure and ground state.", "The crystal's relaxation began in space group C2/m with 6 atoms in the primitive cell, and ended within 0.03 Å of the higher symmetry of space group P6/mmm."]}, "run_times": {"this_property": ["r²SCAN single point with independent-particle optics (6 atoms, 720 k-points, 46 empty bands): 14 min on 4 vCPUs (Intel Xeon)."]}}